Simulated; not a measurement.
{"formula": "TlClO3", "space_group": "R3m", "property": "elastic stiffness", "method": {"name": "r²SCAN, from the stresses under strains of about 1% with the atoms relaxed, at 0 K", "program": "dft", "known_error": "In our tests of r²SCAN on semiconductors and insulators without moments, the bulk modulus was typically 6% from the measured one (167 crystals), and the shear modulus 4%, mostly too high (57)."}, "notes": ["The constants are the independent ones, in Voigt's notation, with x along a and y in the plane of a and b.", "The first three moduli are a polycrystal's, as Hill's means of Reuss's and Voigt's bounds, and they give the sound speeds and the Debye temperature. The hydrostatic bulk modulus is a single crystal's, in the limit of zero pressure. The minimum conductivity is Cahill's estimate of what vibrations alone would carry in the same solid fully disordered, at high temperature, and isn't the crystal's.", "An elastically stable crystal can still have unstable vibrations.", "The values leave out spin–orbit coupling.", "The remaining notes are on the crystal's structure and ground state.", "The gap in r²SCAN is typically 20 to 30% too narrow, by our tests.", "With spin–orbit coupling a gap in r²SCAN is usually too narrow, so it needn't be nearer the real one than the gap without."], "values": {"bulk_modulus_GPa": 23.5, "shear_modulus_GPa": 10.6, "young_modulus_GPa": 27.6, "poisson_ratio": 0.3, "elastically_stable": true, "elastic_constants_GPa": {"C11": 45.0, "C12": 19.9, "C13": 18.0, "C33": 23.4, "C44": 12.1, "C14": -1.0}, "density_g_per_cm3": 5.59, "hydrostatic_bulk_modulus_GPa": 22.0, "bulk_modulus_bounds_GPa": [22.0, 25.0], "shear_modulus_bounds_GPa": [10.0, 11.2], "universal_anisotropy_index": 0.73, "bulk_over_shear_modulus": 2.22, "young_moduli_along_x_y_z_GPa": [29.9, 29.9, 13.4], "linear_compressibilities_along_x_y_z_per_TPa": [6.2, 6.2, 33.2], "longitudinal_sound_speed_km_per_s": 2.59, "transverse_sound_speed_km_per_s": 1.38, "mean_sound_speed_km_per_s": 1.54, "debye_temperature_K": 178, "minimum_lattice_thermal_conductivity_W_per_m_K": 0.45}, "measured": ["Measured: density 5.5 g/cm³ (trigonal)."], "structure": {"cell": {"a": 6.049, "c": 8.096}, "sites": [["Tl", "3a", 0, 0, 0], ["Cl", "3a", 0, 0, 0.4765], ["O", "9b", 0.1321, 0.8679, 0.4059]], "relaxed_in": "r²SCAN", "starting_structure": "a calculated one from the Materials Project"}, "ground_state": {"method": "r²SCAN", "program": "dft", "energy_above_hull_meV_per_atom": 174, "magnetic_order": "none"}, "run_times": {"this_property": ["r²SCAN relaxation in a fixed cell for the elastic constants, 4 runs (5 atoms, 256 k-points): from 19 s (5 steps) to 24 s (7 steps) on 4 vCPUs (AMD EPYC), summing to 90 s."]}}